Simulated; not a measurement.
{"formula": "Rb2Na2PuSe4", "space_group": "C2/m", "property": "magnetic ground state among collinear orders", "method": {"name": "r²SCAN+rVV10", "program": "dft", "known_error": "On compounds of Ce, Yb and the actinides in our tests, it told rightly whether a magnet has a net moment or is an antiferromagnet in 29 of 41, and gave moments to 30 of 43 that have no magnetic order."}, "notes": ["The moments are spins alone, and a site's is that within a sphere whose radius is about 0.4 of its atom's shortest bond.", "A label such as Se1 counts that element's sites, in the structure's order.", "The values with spin–orbit coupling rest on a further run, with no atom moved and the spins started along c. All the others leave it out. A small change in an actinide's spin doesn't show that the coupling matters little.", "A partly filled 5f shell has several states in r²SCAN, and a calculation can end in one that is up to 0.1 eV per atom above the lowest, with another gap and another ranking of the magnetic orders.", "The moments on plutonium are the spins alone, without the orbital moment, which opposes the spin and is usually as large or larger. The real moments on plutonium, and their order, may be quite different, or they may vanish. With five 5f electrons plutonium's real moment is about 1 μB at most, and with six it is zero, so a larger spin here doesn't mean a larger real moment.", "The fillings of the 5f orbitals in these states weren't compared, so some of the difference between them may not be a coupling of the spins.", "r²SCAN puts the filled 5f levels of plutonium too high and the empty ones too low, so the real gap may be much wider than r²SCAN's.", "With spin–orbit coupling a gap in r²SCAN+rVV10 is usually too narrow, so it needn't be nearer the real one than the gap without."], "caution": "Some of these results are doubtful; see the notes after them.", "structure": {"cell": {"a": 16.263, "b": 4.414, "c": 8.059, "beta": 111.28}, "sites": [["Rb", "4i", 0.1359, 0, 0.5585], ["Na", "4i", 0.3203, 0, 0.0253], ["Pu", "2a", 0, 0, 0], ["Se", "4i", 0.1872, 0, 0.1829], ["Se", "4i", 0.4956, 0, 0.2324]], "relaxed_in": "r²SCAN+rVV10", "starting_structure": "a calculated one from the Alexandria database"}, "values": {"magnetic_order": "antiferromagnetic", "kind_of_order_is_decided_in_this_method": true, "net_moment_μB_per_formula_unit": 0.0, "site_moments_μB": {"Pu": [4.28, -4.28], "Se1": [0.07, -0.07]}, "with_spin_orbit": {"sizes_of_spin_moments_μB": {"Pu": 4.04}}, "without_it_on_the_same_k_points": {"sizes_of_spin_moments_μB": {"Pu": 4.28}}, "list_of_orders": [{"order": "the ground state's order (spins opposed in all of the Pu–Pu pairs at 4.43 Å, all at 8.06 Å and half at 8.41 Å)", "energy_meV_per_magnetic_atom": -64}, {"order": "spins opposed in none of the Pu–Pu pairs at 4.43 Å, all at 8.06 Å and all at 8.41 Å", "energy_meV_per_magnetic_atom": -1.5}, {"order": "spins opposed in none of the Pu–Pu pairs at 4.43 Å, none at 8.06 Å and all at 8.41 Å", "energy_meV_per_magnetic_atom": -0.4}, {"order": "parallel spins", "energy_meV_per_magnetic_atom": 0}]}, "ground_state": {"method": "r²SCAN+rVV10", "program": "dft", "energy_above_hull_meV_per_atom": 53}, "notes_on_the_results": {"notes": ["By their coarse meshes of k-points, the list's energies can be several meV off.", "Spins are opposed in all of the Pu–Pu pairs at 4.41 Å. The spins form alternating (1 1 −1) layers, 3.9 Å apart.", "This is the lowest state found from six collinear starts. The list's distances and energies, per Pu, are from rougher runs with fewer k-points, on the structure relaxed from parallel spins. With the two compared states relaxed and with the full k-points, this state lies 67 meV per Pu below parallel spins. The list leaves out further states, from +30 up."]}}